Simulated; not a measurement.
{"formula": "AgGaP2Se6", "space_group": "P-31c", "property": "point defect", "of": {"defect": "Br on Se's site"}, "method": {"name": "r²SCAN+rVV10 supercell at one k-point, searched from several starting structures in PBEsol, corrected for its size, and set against HSE06's band edges", "program": "VASP 6.6.1, with our DFT code for the band edges and the permittivity, and pydefect 0.10.1 for the correction"}, "notes": ["Charges from +1 to −1 were calculated, in a supercell of 60 atoms whose images lie 11.0 Å apart. There, at one mean-value k-point, away from Γ, VASP relaxed eleven defect structures with PBEsol, and then, with r²SCAN+rVV10, the best at each charge that the defect held. A relaxation stops, often at its first step in the second functional, once it is predicted to gain under 4 meV more in the first or 8 meV in the second, and that gain is counted. One that runs out of steps may have up to 50 meV left. The size correction (after Kumagai and Oba) uses a static permittivity of 6.4 to 18.6 by axis.", "Br₂ is taken as no richer than at 1000 K and 1 bar, and all else is at 0 K.", "Only the nearest neighbours are listed, so longer bonds may be left out.", "The remaining notes are on the crystal's structure and ground state.", "A real form can lie above another if it is made at high pressure or temperature. DFT can also misrank two forms, as r²SCAN puts rutile above anatase, and hcp Co above bcc.", "r²SCAN+rVV10 puts Cu's and Ag's filled d levels too high, so such a compound's gap is typically 0.6 to 1.1 eV too narrow, and can close."], "caution": "Some of these results are doubtful; see the notes after them.", "structure": {"cell": {"a": 6.372, "c": 13.404}, "sites": [["Ag", "2c", "1/3", "2/3", 0.25], ["Ga", "2a", 0, 0, 0.25], ["P", "4f", "1/3", "2/3", 0.6665], ["Se", "12i", 0.0171, 0.32, 0.6222]], "relaxed_in": "r²SCAN+rVV10", "starting_structure": "a measured one from the Crystallography Open Database"}, "values": {"host_band_gap_eV": 1.36, "stable_charges": null, "transition_levels": [{"charges": "+1/0", "above_valence_band_eV": null, "below_conduction_band_eV": null}], "formation_energy_with_fermi_level_at_valence_band_top_eV": {"+1": 0.51, "0": null}, "formation_energy_with_fermi_level_in_mid_gap_eV": 1.19, "growth_for_these_energies": {"favours_the_defect": "most", "chemical_potentials_from_elements_at_0_K_eV": {"Br": -1.08, "Se": -0.17}, "in_equilibrium_with": ["Br₂ gas at 1000 K and 1 bar", "elemental P", "solid AgGaSe₂ from the Materials Project"]}}, "ground_state": {"method": "r²SCAN+rVV10", "program": "our DFT code", "energy_above_hull_meV_per_atom": 6, "magnetic_order": "none"}, "notes_on_the_results": {"notes": ["Aligned by the mean electrostatic potential, HSE06's valence-band top lies 0.36 eV below r²SCAN+rVV10's, and its conduction-band bottom 0.22 eV above r²SCAN+rVV10's, whose gap is 0.78 eV with the supercell's settings. Unless it is said below, a deep level stays put while those edges move, so its depth changes by that edge's shift.", "The level (+1/0) isn't settled: at a charge of 0, not every starting structure settled in the search for a distortion that traps its electron. Whatever that state's energy, the charges +1 and −1 cross 0.98 eV above the valence-band top and 0.38 eV below the conduction-band bottom, so the donor level is at least that deep.", "At a charge of +1, it has 1 P at 2.24 Å, where Se had 1 P at 2.20 Å and 1 Ga at 2.62 Å (of which 1 Ga is now 3.29 Å away), and lies 0.3 Å off the site. At a charge of −1, it has 1 Ga at 2.51 Å, 1 Ag at 2.89 Å and 1 P at 2.91 Å, where Se had 1 P at 2.20 Å, 1 Ga at 2.62 Å and 1 Ag at 2.85 Å, and lies 0.7 Å off the site.", "Not every starting structure settled in the search for a distortion that traps an electron at a charge of +1, so a lower state at a charge of 0 may have been missed.", "These further numbers aren't settled. A state at a charge of 0 isn't counted, since a carrier might trap itself more deeply. If it is counted, then by r²SCAN+rVV10's own states, at +1, 0 and −1, (+1/0) lies 0.38 eV below the conduction-band bottom, and (0/−1) lies 0.37 eV below the conduction-band bottom. At a charge of 0 the search for a trapped electron found one that is bound by 0.31 eV, but its level reached the gap's other edge, where this method can't follow it. The distortion that traps the electron costs 0.56 eV, so that its light would peak at 0.49 eV.", "Whether a charge more negative than 0 is stable isn't known, since that turns on an energy that this method can't give.", "These numbers aren't settled, and are only for information. The charges that came out stable are +1 and −1. With the Fermi level at the valence-band top, the formation energy came out at 1.85 eV or less at a charge of 0 and 2.48 eV at −1. A bound isn't a run's energy, but that of the next charge with a weakly bound carrier added. Counted from the valence-band top, the runs put the level (+1/−1) at 0.98 eV.", "The remaining notes are on the crystal's structure and ground state.", "The crystal lies 6 meV per atom above another structure of this formula, a measured one (COD 1509346) in space group Pbca."], "on_the_method": {"known_error": "Twenty donors' levels were 0.15 eV from measured ones on average, but the seven deeper than 0.1 eV were 0.4 off and the worst 1.4; formation energies were 0.5 eV off for Schottky and Frenkel pairs, nearly all in halides, and a like calculation of neutral oxygen vacancies was 0.8 eV off."}}, "run_times": {"this_property": ["Our DFT code, r²SCAN single point, 2 runs (20 atoms): 14 s (32 k-points) and 25 s (108 k-points) on 4 vCPUs (AMD EPYC).", "Our DFT code, r²SCAN single point with band energies, 3 runs (20 atoms, 75 k-points): from 13 s (bands at 33 k-points) to 18 s (bands at 54 k-points) on 16 vCPUs (AMD EPYC), summing to 44 s.", "Our DFT code, HSE06 single point with band energies (20 atoms, 48 k-points, bands at 2 k-points): 2.4 min on 32 vCPUs (AMD EPYC).", "Our DFT code, r²SCAN single point with band energies (20 atoms, 48 k-points, bands at 4 k-points): 22 s on 4 vCPUs (AMD EPYC).", "Our DFT code, r²SCAN DFPT Γ-point phonons, permittivity and Born charges with their ground state (20 atoms, 75 k-points, 147-point k-mesh for the density and further k-points of its own for the field's response): 2.8 min on 16 vCPUs (AMD EPYC).", "pydefect, finite-size charge corrections, 35 runs: 2 to 4 s each on 4 vCPUs, summing to 90 s.", "Its runs, timed or not, include those on the perfect crystal, and any on an element, but not those behind its hull of competing phases."]}}